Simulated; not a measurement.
{"formula": "AlP", "space_group": "F-43m", "property": "relaxed structure and ground state", "method": {"name": "r²SCANh", "program": "dft", "in_general": "The crystal is relaxed with density functional theory in a plane-wave PAW code, using r²SCANh, a hybrid of r²SCAN with a tenth of exact exchange, with spin. DFT starts from a learned potential's guess (PET-MAD or PET-OMat) where that lies near the starting structure, and from the starting structure too where the guess goes far. A few collinear magnetic orders are tried wherever a moment survives, and the relaxation keeps the starting symmetry unless such an order lowers it. All this is at 0 K, for perfectly ordered crystals, without zero-point energy, spin–orbit coupling, a Hubbard U or long-range dispersion forces. Here r²SCAN relaxes each crystal first and searches its magnetic orders. r²SCANh then relaxes it again on a coarser k-mesh, and its energy is corrected to the usual mesh by the change that r²SCAN shows between the two. That leaves an error of about 2 meV per atom in an insulator, and up to 20 in a metal. Where both functionals give a crystal no moments and a gap of over 0.15 eV, and r²SCAN shows that the coarser mesh displaces its structure, that is corrected in the same way."}, "structure": {"cell": {"a": 5.475}, "sites": [["Al", "4a", 0, 0, 0], ["P", "4c", 0.25, 0.25, 0.25]], "relaxed_in": "r²SCANh", "starting_structure": "a measured one from the Crystallography Open Database", "before_relaxation": {"space_group": "F-43m", "cell": {"a": 5.451}, "sites": [["Al", "4a", 0, 0, 0], ["P", "4c", 0.25, 0.25, 0.25]]}}, "values": {"volume_Å3_per_atom": 20.51, "density_g_per_cm3": 2.35, "formation_energy_eV_per_atom": -0.77, "band_gap_eV": 2.4, "least_direct_gap_eV": 4.44, "magnetic_order": "none"}, "measured": ["Measured at an unlisted temperature: a = 5.451 Å (Wyckoff, Crystal Structures, volume 1, 1963; COD 9008831). That cell is probably in the old kX units, and so may be 0.2% too short. The relaxed volume is 1.3% larger."], "notes_on_the_results": {"notes": ["Relaxed AlP: space group F-43m, 2 atoms in the primitive cell, 20.51 Å³ per atom, 2.35 g/cm³", "Neighbours: Al has 4 P at 2.37 Å [AlP₄ tetrahedron]. P has 4 Al at 2.37 Å. The shortest Al–Al distance is 3.87 Å.", "Formation energy: −0.770 eV per atom, from fcc Al (space group Fm-3m) and black P (space group Cmce; measured enthalpies start from red P or else from white P, which lies higher).", "Magnetism: no moments.", "r²SCAN had relaxed the crystal to 20.56 Å³ per atom.", "Band gap (r²SCANh): 2.40 eV, indirect, from Γ to X. The least direct gap is 4.44 eV, at Γ. On this structure r²SCAN's gap is 1.92 eV, and its least direct gap is 3.93 eV."]}, "run_times": {"this_calculation": ["The learned potential PET-MAD, first guess at the structure, which DFT may not use (2 atoms): 13 s on 4 vCPUs (AMD EPYC).", "r²SCAN single point, 4 runs (2 atoms): from 1 s (5×5×5 k-mesh) to 5 s (6×6×6 k-mesh, spin-polarised) on 4 vCPUs (Intel Xeon), summing to 10 s.", "r²SCAN relaxation (2 atoms, 6×6×6 k-mesh, 4 steps): 4 s on 4 vCPUs (Intel Xeon).", "r²SCANh relaxation (2 atoms, 5×5×5 k-mesh, 3 steps): 4 s on 16 vCPUs (Intel Xeon).", "r²SCAN single point with band energies, 4 runs (2 atoms, 6×6×6 k-mesh): from 1 s (bands at 68 k-points) to 1 s (bands at 11 k-points) on 4 vCPUs (Intel Xeon), summing to 4 s.", "r²SCANh single point with band energies (2 atoms, 6×6×6 k-mesh, bands at 2 k-points): 5 s on 16 vCPUs (Intel Xeon).", "Together these used 4.5 vCPU-minutes."]}}